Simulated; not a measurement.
{"formula": "TaW", "space_group": "Fd-3m", "property": "surface energy and work function", "of": {"face": "(1 1 1)", "termination": "Ta, with W at 0.93 Å beneath it as cut"}, "method": {"name": "r²SCAN on a slab", "program": "dft", "known_error": "In our r²SCAN tests, work functions were 0.2 eV too low on average and up to 0.7 (37 faces of 16 crystals), and five elements' mean surface energies within 21% of measurement; compounds' are untested."}, "notes": ["The surface stress is rough: in our test on one face of a metal, it went from 0.8 to 1.9 N/m with the mesh and the thickness.", "The cut breaks 44.4 Ta–W (2.79 to 3.22 Å), 16.7 Ta–Ta (2.79 Å) and 5.6 W–W (2.79 Å) bonds per nm², for the two new faces together.", "The slab is bare and stoichiometric. A learned potential (PET-OMat) chose its cut and starting positions, from which r²SCAN relaxed it. A reconstruction may have been missed, and no other thickness was tried.", "The values leave out spin–orbit coupling."], "structure": {"origin_choice": 2, "cell": {"a": 6.449}, "sites": [["Ta", "8a", 0.125, 0.125, 0.125], ["W", "8b", 0.375, 0.375, 0.375]], "relaxed_in": "r²SCAN", "starting_structure": "an ordered model of a disordered alloy, made by putting other elements into a structure from the Materials Project or the Crystallography Open Database and relaxing it with the learned potential PET-OMat", "slab": {"atoms": 16, "thickness_A": 14.9, "surface_cell": {"a": 4.56, "b": 4.56, "gamma": 120.0}}}, "values": {"surface_energy_J_per_m2": 3.44, "work_function_eV": 3.77, "tensile_surface_stress_averaged_over_directions_N_per_m": 2.7, "outer_atoms_move_out_from_slab_middle_A": {"Ta": -0.2}}, "ground_state": {"method": "r²SCAN", "program": "dft", "energy_above_hull_meV_per_atom": 39, "magnetic_order": "none"}, "notes_on_the_results": {"notes": ["The remaining notes are on the crystal's structure and ground state.", "The crystal lies 39 meV per atom above another structure of this formula, one from OQMD in space group Imma."]}, "run_times": {"this_property": ["The learned potential PET-OMat, first guess at the structure, which DFT may not use (4 atoms): 13 s on 4 vCPUs (Intel Xeon).", "The learned potential PET-OMat, screening and relaxations of candidate slabs, 3 runs (at most 112 atoms): from 24 s (1 face) to 51 s (8 faces) on 16 vCPUs, summing to 1.7 min.", "r²SCAN relaxation in a fixed cell, 4 runs (cell with vacuum): from 10 s (16 atoms, 64 k-points, 6 steps) to 68 s (40 atoms, 36 k-points, 7 steps) on 16 vCPUs (AMD EPYC), summing to 2.1 min.", "r²SCAN single point, 3 runs (cell with vacuum): from 23 s (20 atoms, 144 k-points) to 56 s (40 atoms, 81 k-points) on 16 vCPUs (AMD EPYC), summing to 2.0 min.", "r²SCAN single point, 5 runs: from 17 s (4 atoms, 3,024 k-points) to 44 s (4 atoms, 3,132 k-points) on 4 vCPUs, summing to 2.6 min.", "Together these used 1.7 vCPU-hours.", "These runs were for 4 cuts of its faces together."]}}